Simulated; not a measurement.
{"formula": "CaSmCuO3Cl", "space_group": "P4/nmm", "property": "relaxed structure and formation energy", "method": {"name": "r²SCAN", "program": "our DFT code", "known_error": "On compounds of trivalent lanthanides with 4f in the core in our tests, it missed measured volumes by 1.5% and five formation enthalpies by 0.1 eV per atom on average. Its competing phases and elements may have used any of our builds. Put on one zero, their energies agreed within 0.13 meV per atom in nine of ten, but about one magnetic run in fifty ended in another state."}, "notes": ["A learned potential took the relaxation's first steps, and DFT finished it. No distortion of lower symmetry was looked for, except any that an order of spins or orbitals brings, so the crystal may be unstable against one.", "The hull is built from a list of measured and predicted phases of these elements, in the same method. Most of those were relaxed by a learned potential and then loosely by DFT, which in a few left the potential's cell as it was.", "A label such as O1 counts that element's sites, in the structure's order.", "Our list of phases has no other structure of this formula, so none was compared.", "Sm is calculated as trivalent, with its 4f electrons held in the core, so their moment and levels are left out. Its PAW file is pslibrary's, regenerated with an added f projector that was set by agreement with VASP.", "Holding 4f in the core leaves false steps in formation energy from one lanthanide to the next. In our tests against measurement, and relative to La₂O₃, the sesquioxides in plain r²SCAN are bound too weakly by 0.4 eV for each Pr, 0.25 for Nd and 0.1 for Sm, and too strongly by up to 0.1 for Tb to Er and 0.2 for Tm. Gd's and Lu's, with 4f in the valence, are 0.15 and 0.2 too weak on that scale. The steps are smaller in alloys. The energy above the hull mostly cancels these steps. A frozen 4f shell overstates the lanthanides' contraction. In our r²SCAN tests against measured cells, insulators' volumes were typically 2% too large with Pr or Nd and 1 to 2% too small with Dy to Tm, against 0.5% too large with Y, La or Lu. Sm's empty 4f level may really lie below the conduction band, and narrow the gap.", "Its gap is called direct or indirect in the zone of the magnetic cell, which is twice as large as the crystal's primitive cell and folds its bands.", "r²SCAN can choose the wrong magnetic order, or give one to a crystal that really has none."], "caution": "Some of these results are doubtful; see the notes after them.", "structure": {"origin_choice": 2, "cell": {"a": 3.884, "c": 13.522}, "sites": [["Ca", "2c", 0.25, 0.25, 0.3367], ["Sm", "2c", 0.25, 0.25, 0.0894], ["Cu", "2c", 0.25, 0.25, 0.7778], ["O", "2a", 0.75, 0.25, 0], ["O", "4f", 0.75, 0.25, 0.2244], ["Cl", "2c", 0.25, 0.25, 0.5764]], "relaxed_in": "r²SCAN", "before_relaxation": {"source": "a calculated one from the Materials Project", "space_group": "P4/nmm", "origin_choice": 2, "cell": {"a": 3.922, "c": 13.571}, "sites": [["Ca", "2c", 0.25, 0.25, 0.339], ["Sm", "2c", 0.25, 0.25, 0.089], ["Cu", "2c", 0.25, 0.25, 0.7772], ["O", "2a", 0.75, 0.25, 0], ["O", "4f", 0.75, 0.25, 0.2255], ["Cl", "2c", 0.25, 0.25, 0.574]]}}, "values": {"formation_energy_eV_per_atom": -2.623, "energy_above_hull_meV_per_atom": 0, "band_gap_eV": 0.53, "gap_is_direct": false, "least_direct_gap_eV": 1.29, "density_g_per_cm3": 5.49, "volume_Å3_per_atom": 14.57, "magnetic_order_without_4f_moments": "antiferromagnetic", "kind_of_order_is_decided_in_this_method": true, "net_moment_without_4f_moments_μB_per_formula_unit": 0.0, "dimensions_of_bonding": 3, "is_polar": false, "nearest_neighbours_Å": {"Cu–O": 1.94, "Sm–O": 2.29, "Ca–O": 2.47, "Cu–Cl": 2.72}, "neighbours": {"Ca": "4 O at 2.47 Å, 5 Cl (4 at 2.99 and 1 at 3.24 Å) and 4 Cu at 3.15 Å", "Sm": "8 O (4 at 2.29 and 4 at 2.67 Å) [SmO₈ cube]", "Cu": "4 O at 1.94 Å and 1 Cl at 2.72 Å [CuO₄Cl square pyramid]", "O1": "4 Sm at 2.29 Å", "O2": "2 Cu at 1.94 Å (178° apart), 2 Ca at 2.47 Å and 2 Sm at 2.67 Å", "Cl": "1 Cu at 2.72 Å and 5 Ca (4 at 2.99 and 1 at 3.24 Å)"}, "shortest_distances_of_other_pairs_Å": {"Sm–Cu": 3.28, "Ca–Sm": 3.34, "Sm–Sm": 3.66, "Ca–Ca": 3.88, "Cu–Cu": 3.88}, "lowest_mixture_of_other_formulas": [{"formula": "Ca3Cu2O4Cl2", "space_group": "I4/mmm", "share_of_atoms": 0.524, "formation_energy_eV_per_atom": -2.225, "structure_is_from": "the Materials Project"}, {"formula": "Sm2CuO4", "space_group": "I4/mmm", "share_of_atoms": 0.333, "formation_energy_eV_per_atom": -2.899, "structure_is_from": "the Materials Project"}, {"formula": "SmOCl", "space_group": "P4/nmm", "share_of_atoms": 0.143, "formation_energy_eV_per_atom": -3.427, "structure_is_from": "the Materials Project"}], "energy_above_that_mixture_meV_per_atom": -2}, "notes_on_the_results": {"notes": ["Through its 4 O and 5 Cl, Ca shares faces with 4 Ca, 1 Sm and 4 Cu, edges with 4 Ca, and corners with 4 Ca, 4 Sm and 1 Cu. Through its 8 O, Sm shares a face with 1 Ca, edges with 8 Sm and 4 Cu, and corners with 4 Ca. Through its 4 O and 1 Cl, Cu shares faces with 4 Ca, edges with 4 Sm, and corners with 1 Ca and 4 Cu (Cu–O–Cu 178°).", "The formation energy is relative to fcc Ca, rhombohedral Sm, fcc Cu, O₂ molecules and Cl₂ molecules.", "The relaxed crystal is itself among the listed phases, one from the Materials Project, and the Materials Project or the COD lists a sample in its space group.", "Without a U, the gap in r²SCAN of a compound with moments on an open d shell can be several times too narrow."]}, "run_times": {"relaxation_and_ground_state": ["The learned potential PET-OMat, first guess at the structure, which DFT may not use (14 atoms): 14 s on 4 vCPUs (AMD EPYC).", "Our DFT code, r²SCAN single point, 5 runs (14 atoms): from 11 s (144 k-points, light settings) to 39 s (144 k-points, spin-polarised, light settings) on 4 vCPUs (AMD EPYC), summing to 1.8 min.", "Our DFT code, r²SCAN single point, 4 runs (28 atoms, 72 k-points, spin-polarised, light settings): 16 to 54 s each on 16 vCPUs (AMD EPYC), summing to 1.8 min.", "Our DFT code, r²SCAN relaxation, 5 runs (spin-polarised): from 18 s (14 atoms, 486 k-points, 3 steps) to 36 s (28 atoms, 64 k-points, 6 steps) on 16 vCPUs (AMD EPYC), summing to 2.0 min.", "Our DFT code, r²SCAN single point (14 atoms, 50 k-points, spin-polarised): 11 s on 4 vCPUs (AMD EPYC).", "Our DFT code, r²SCAN relaxation (14 atoms, 196 k-points, spin-polarised, 7 steps): 23 s on 16 vCPUs (AMD EPYC).", "Our DFT code, r²SCAN single point with band energies, 3 runs (28 atoms, 100 k-points, spin-polarised): from 25 s (bands at 7 k-points) to 55 s (bands at 96 k-points) on 16 vCPUs (AMD EPYC), summing to 2.0 min.", "Together these used 1.8 vCPU-hours."]}}